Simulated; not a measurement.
{"formula": "Na4FeO4", "space_group": "P-1", "property": "effective masses", "method": {"name": "r²SCAN without spin–orbit coupling or phonons, as the bare bands' conductivity masses, averaged over each edge's carriers at 300 K", "program": "The DFT code and BoltzTraP2 26.3.1"}, "notes": ["A carrier's mass is the harmonic mean over directions.", "The distance to the next band is the least at one k-point, among the states within 0.1 eV of the edge.", "The moments are held in their order, which a real crystal may have lost at 300 K. Another order, even of nearly the same energy, can halve or double a heavy mass.", "Values are capped at 50 mₑ. A heavier mass is only rough, and the interpolation's noise can make it far too light.", "The remaining notes are on the crystal's structure and ground state.", "r²SCAN can choose the wrong magnetic order, or give one to a crystal that really has none."], "caution": "Some of these results are doubtful; see the notes after them.", "structure": {"cell": {"a": 5.715, "b": 5.725, "c": 8.113, "alpha": 72.37, "beta": 88.15, "gamma": 69.59}, "sites": [["Na", "2i", 0.2088, 0.0972, 0.3653], ["Na", "2i", 0.2277, 0.7529, 0.1638], ["Na", "2i", 0.2635, 0.2991, 0.9821], ["Na", "2i", 0.2771, 0.4528, 0.5672], ["Fe", "2i", 0.2793, 0.9093, 0.7479], ["O", "2i", 0.0306, 0.1885, 0.6157], ["O", "2i", 0.0971, 0.7459, 0.8898], ["O", "2i", 0.4736, 0.068, 0.7981], ["O", "2i", 0.4944, 0.3375, 0.3243]], "relaxed_in": "r²SCAN", "starting_structure": "a measured one from the Crystallography Open Database"}, "values": {"electron_mass_mₑ": 9.3, "electron_masses_by_direction_mₑ": {"at 35° from the normal to the bc plane": 3.6, "at 45° from the normal to the ab plane": 37, "at 35° from c": "over 50"}, "electron_density_of_states_mass_mₑ": 8.0, "effective_density_of_conduction_states_at_300_K_per_cm3": 5.6e+20, "distance_to_the_next_conduction_band_of_its_spin_eV": 0.01, "hole_mass_mₑ": 4.4, "hole_masses_by_direction_mₑ": {"at 35° from the normal to the bc plane": 1.5, "at 26° from the normal to the ab plane": "over 50", "at 42° from a": "over 50"}, "hole_density_of_states_mass_mₑ": 8.2, "effective_density_of_valence_states_at_300_K_per_cm3": 5.9e+20, "distance_to_the_next_valence_band_of_its_spin_eV": 0.06}, "ground_state": {"method": "r²SCAN", "program": "dft", "energy_above_hull_meV_per_atom": 0, "magnetic_order": "antiferromagnetic"}, "notes_on_the_results": {"notes": ["Electrons: 3.61 mₑ at 35° from the normal to the bc plane, 37.0 at 45° from the normal to the ab plane and 54 at 35° from c, with a harmonic mean of 9.29. Their density-of-states mass, with all bands and valleys, is 7.96 mₑ. At the edge's own wavevector, the next band of its spin lies 0.05 eV higher. Among the states within 0.1 eV of the edge, that vertical distance falls to about 0.01 eV.", "Holes: 1.49 mₑ at 35° from the normal to the bc plane, 120 at 26° from the normal to the ab plane and 750 at 42° from a, with a harmonic mean of 4.41. Their density-of-states mass, with all bands and valleys, is 8.17 mₑ. At the edge's own wavevector, the next band of its spin lies 0.09 eV lower. Among the states within 0.1 eV of the edge, that vertical distance falls to about 0.06 eV.", "The gap of these bands, 1.11 eV, is well under HSE06's, 2.46, but HSE06 can overstate the gaps of such compounds, so either may be the nearer.", "The magnetic cell is twice as large as the crystal's primitive cell. That folds the bands, so the next band can be the same one, brought from another wavevector.", "The remaining notes are on the crystal's structure and ground state.", "Without a U, the gap in r²SCAN of a compound with moments on an open d shell can be several times too narrow."], "on_the_method": {"known_error": "We have no test on magnets or on bands as narrow as its electrons' and holes', whose masses depend strongly on the functional, and whose real carriers often hop as small polarons."}}, "run_times": {"this_property": ["r²SCAN single point with band energies, 5 runs (36 atoms, 96 k-points, spin-polarised): from 91 s (bands at 62 k-points) to 9.5 min (bands at 272 k-points) on 16 vCPUs, summing to 23 min.", "BoltzTraP2, band interpolation and Boltzmann transport (36 atoms, 12 bands, 601 irreducible k-points): 10 s on 4 vCPUs (AMD EPYC).", "Together these used 6.0 vCPU-hours."]}}